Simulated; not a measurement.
{"formula": "RbMnUS3", "space_group": "Cmcm", "property": "electric field gradients and quadrupole couplings", "method": {"name": "r²SCAN+rVV10", "program": "dft", "known_error": "In our tests on 74 crystals, none a known magnet or with a U, 83 quadrupole couplings lay typically 10% from the measured ones, but small ones can be far off, and in four salts with nearly degenerate d orbitals Fe's Mössbauer splittings were mostly 1.6 to 3 times too large."}, "notes": ["The gradients are for atoms at rest. Vzz is the tensor's principal value of largest size. A coupling is the size of eQVzz/h, for the isotope's tabulated quadrupole moment Q (Stone, IAEA, INDC(NDS)-0833, 2021). A site's number counts its element's sites in the structure's order.", "Spin–orbit coupling is left out, which can move the gradients at and beside U. In our tests it moved some heavy elements' by next to nothing, and Bi's in Bi₂Se₃ by over half.", "The gradients are those of the magnetic state, whose order, uneven filling of the orbitals or slight distortion can give a site a gradient or an asymmetry that the structure's symmetry forbids. Where it makes a site's atoms differ, the largest is given. An NQR line leaves out the hyperfine field of that order, which would split it.", "The remaining notes are on the crystal's structure and ground state.", "A partly filled 5f shell has several states in r²SCAN, and a calculation can end in one that is up to 0.1 eV per atom above the lowest, with another gap and another ranking of the magnetic orders.", "The ground state's moments on uranium are the spins alone, without the orbital moments that spin–orbit coupling brings. The real moments on uranium, and their order, may be quite different, or they may vanish.", "r²SCAN puts the filled 5f levels of uranium too high and the empty ones too low, which can close a gap, and then makes its magnetic order unreliable.", "Without a U, r²SCAN+rVV10 can turn an insulating sulfide or selenide with moments into a metal, as r²SCAN did GaV₄S₈ in our tests, though most such metals had no gap in HSE06 either.", "r²SCAN+rVV10 can give a metal moments that are too large, or that the real one lacks, and can choose the wrong order."], "caution": "Some of these results are doubtful; see the notes after them.", "structure": {"cell": {"a": 4.016, "b": 14.501, "c": 10.635}, "sites": [["Rb", "4c", 0, 0.2629, 0.25], ["Mn", "4c", 0, 0.5404, 0.25], ["U", "4a", 0, 0, 0], ["S", "4c", 0, 0.9463, 0.25], ["S", "8f", 0, 0.3754, 0.5613]], "relaxed_in": "r²SCAN+rVV10", "starting_structure": "a calculated one from the Alexandria database"}, "values": {"sites": {"Rb": {"Vzz_1e21_V_per_m2": 2.15, "asymmetry": 0.41, "isotope": "87Rb", "quadrupole_coupling_size_MHz": 6.93, "highest_NQR_line_MHz": 3.56}, "Mn": {"Vzz_1e21_V_per_m2": -5.04, "asymmetry": 0.16, "Vzz_axis": "along c", "isotope": "55Mn", "quadrupole_coupling_size_MHz": 40.2, "highest_NQR_line_MHz": 12.0}, "U": {"Vzz_1e21_V_per_m2": null}, "S1": {"Vzz_1e21_V_per_m2": 3.05, "asymmetry": 0.85, "isotope": "33S", "quadrupole_coupling_size_MHz": 5.12, "highest_NQR_line_MHz": 2.85}, "S2": {"Vzz_1e21_V_per_m2": 3.08, "asymmetry": 0.02, "isotope": "33S", "quadrupole_coupling_size_MHz": 5.16, "highest_NQR_line_MHz": 2.58}}}, "ground_state": {"method": "r²SCAN+rVV10", "program": "dft", "energy_above_hull_meV_per_atom": 14, "magnetic_order": "ferrimagnetic", "kind_of_order_is_decided_in_this_method": false}, "notes_on_the_results": {"notes": ["In 10²¹ V/m², Vzz comes out as +17.3 (asymmetry 0.59) at U. That isn't given as a value, since the f shell may be partly filled, and this calculation can't be relied on for which of its orbitals are filled.", "By Löwdin's projections, Mn's d orbitals hold 5.51 electrons, and dxy + dx²−y² − (dxz + dyz)/2 − dz² is −0.11, with z along the axis of Vzz. These counts move charge from anions to cations, so they compare only between sites with like neighbours, and to about 0.03 electron. A positive imbalance makes Vzz more positive, but uneven p orbitals, which aren't counted, often outweigh it.", "At Rb, S1 and S2, a coarser mesh of k-points may change the gradient by up to a quarter, or by 0.04 × 10²¹ V/m² where it is small.", "Where the asymmetry is near 1, Vzz's sign and axis say little.", "The remaining notes are on the crystal's structure and ground state.", "The magnetic order is undecided, since the lowest states are too close to rank with confidence."]}, "run_times": {"this_property": ["r²SCAN+rVV10 single point with electric field gradients, 2 runs (12 atoms, spin-polarised): 73 s (288 k-points) and 2.0 min (648 k-points) on 16 vCPUs (Intel Xeon).", "r²SCAN+rVV10 single point (12 atoms, 288 k-points, spin-polarised): 88 s on 16 vCPUs (Intel Xeon).", "Together these used 76 vCPU-minutes."]}}